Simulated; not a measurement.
{"reaction": "[Cd(C₂H₄NO₂)(H₂O)₄]⁺ ⇌ [Cd(C₂H₄NO₂)(OH)(H₂O)₃] + H⁺", "what": "Loss of a proton from Cd(II) with 1 × glycinate, at a net charge of +1", "ligand": {"name": "glycinate", "as_a_neutral_molecule": "C₂H₅NO₂", "SMILES_without_its_movable_protons,_and_with_its_donors_numbered": "[NH2:1]CC([O-:2])=[O:3]"}, "about": "An equilibrium in water at 25 °C and infinite dilution, of the sort that decides what wet etches, cleans and polishes dissolve and keep in solution. A complex here has one central atom, and is given in its lowest form found, with whatever number of bound waters that has. Ions and ligands are crossed to fill series, so many of these species would really precipitate, polymerise or react further, or form too slowly to be seen, and none of that is considered.", "series": ["Loss of a proton from M(II) with 1 × glycinate, at a net charge of +1", "Loss of a proton from Cd(II) with 1 × L, at a net charge of +1", "Loss of a proton from Cd(II) with n × glycinate, at a net charge of +2 − n", "Loss of a proton from Cd(II) with 1 × glycinate, at a net charge of q"], "method": {"solvent": "There are two models of the water, both inside a continuum. The fuller one gives each solute 12 explicit outer waters, beyond any that are bound to its centre. The other has no outer waters. The continuum has no hydrogen bonds, and hydrates small or highly charged ions too weakly, so without outer waters a reaction that neutralises charge is often too favourable by many powers of ten.", "structures": "The learned potential OrbMol-v2, with a cheap continuum and corrections from DFT, searched the number of bound waters, the donors, the protons' places, the shape and the conformation. The lowest forms were then relaxed in B3LYP-D4 by PySCF, in C-PCM water with SMD's radii, with def2-SVP on H to F, def2-TZVP on heavier atoms (less the main groups' f functions), and diffuse functions on N, chalcogens and halogens. They were ranked by their free energy in ωB97M-V, the main method, less 8 kJ/mol for each bound water, which is our estimate of its gain from outer waters. The lowest was given outer waters, as were any close second and any likely form with one or two more bound waters, which may last only among outer ones. The lowest of those was then taken, by that method and the potential's vibrations, or by DFT's own where those were in doubt. It's used in every method. The model with no outer waters uses the form from which that cluster was begun, which needn't be its own lowest. Except under its clusters, a species is described below as it is with no outer waters.", "outer_waters": "The learned potential searched about 250 arrangements of the outer waters on that form, and B3LYP-D4 relaxed the whole of the likeliest cluster in which the solute keeps its protons and ligands. Its vibrations are from one-sided differences of DFT's forces, less the potential's estimate of their anharmonic error. A solute X has the chemical potential of X(H₂O)₁₂, less that of (H₂O)₁₂ at a twelfth of the liquid's concentration. One minimum so stands for the liquid's many arrangements. Bound waters may come off as it relaxes, which leaves more than 12 outer ones, and those further ones are subtracted at water's own chemical potential. The solute's conformation isn't searched again among the waters, so it may keep an inner hydrogen bond that they would really open. A free ligand, or an ion with only water's ligands, usually has the mean of two or three independent searches. Any CCSD(T) value with outer waters is ωB97M-V's, plus what CCSD(T) changes in the reaction without them, in which each proton is for this counted as H₃O⁺ less H₂O. There is none if a species has another form among the waters.", "free_energies": "All methods share the terms for nuclear motion: a rigid rotor with B3LYP-D4's unscaled harmonic vibrations, from differences of its forces, with Grimme's free-rotor entropy for modes under about 100 cm⁻¹. Small imaginary wavenumbers, which waters' nearly free turns often give, count as real. The terms include the spin's multiplicity and the symmetry number, which for a complex and its clusters is that of its donors on the nearest ideal polyhedron, halved if it's chiral and its ligand isn't. A linear complex has the whole molecule's, if that is larger. Other forms, conformers and orbital degeneracy aren't counted. Solutes are at 1 mol/L, and water is the pure liquid.", "energies": "Final energies are single points by PySCF, in the def2-TZVPD basis with density fitting, in SMD's continuum of water at 25 °C, with SMD18's radii for Br and I and at least 2 Å for each metal. Elements past Kr have def2's scalar-relativistic core potentials, and there is no other relativity, no spin–orbit coupling and no counterpoise correction. The second continuum is C-PCM, with 1.2 times the van der Waals radii (1.32 Å for H, and at least 2.4 Å for metals) and no surface tensions. The values in a vacuum are on the same structures. There most ions with two or more negative charges don't bind their last electrons, which only the basis holds in. CCSD(T) is a composite estimate of its basis limit in a vacuum, with ωB97M-V's solvation energy added: Hartree–Fock in quadruple zeta, MP2's correlation extrapolated from triple and quadruple zeta (both by PySCF), and Psi4's DLPNO-CCSD(T) less its local MP2 in triple zeta, with its normal cut-offs, but for a tight one on pairs and looser ones on triples. The bases are jun-cc-pV(n+d)Z for H, B to F and Al to Cl, cc-pwCVnZ for the d block, and aug-cc-pwCVnZ less its highest diffuse shell for the heavier p block, with core potentials from Cu on. The d block's outer cores and the heavier p block's d shells are correlated, and other cores are frozen. On 14 small reactions of ours, the local approximation was 0.014 eV (0.6% of their mean size) from canonical CCSD(T) on average, and at most 0.04 eV (3%), and bound every complex a little too weakly.", "water": "With outer waters, a water molecule's chemical potential is the step from (H₂O)₁₂ to (H₂O)₁₃, by the means of about 16 searches of each. Without them, it's that of one molecule in the continuum, at 55.34 mol/L.", "protons": "With outer waters, the proton's chemical potential is calculated, as the step from (H₂O)₁₂ to H⁺(H₂O)₁₂. Without them it isn't calculated: its hydration free energy is −1112.5 kJ/mol, which Tissandier and colleagues derived from measurements (as given by Kelly, Cramer and Truhlar, J. Phys. Chem. B 111, 408).", "properties": "Charges, spins and Wiberg's bond orders are of ωB97M-V's orbitals in SMD, in intrinsic atomic orbitals that are built on the free atoms' Hartree–Fock orbitals. The frontier levels are that calculation's too, where the lowest empty one is often a diffuse state, and the dipole is about the centre of mass.", "tests": "Of 464 species that were searched again with twice the starts, 13 came out over 14 kJ/mol lower with outer waters, which is 2.5 powers of ten in a constant, and 13 as much higher. The largest fall was 25 kJ/mol. Of 925 searches of outer waters on ions that had several, 1 ended over 25 kJ/mol above their middle one, or the lower of two. Such a stray is left out, but wouldn't be noticed in a complex with a ligand, which nearly always has only one. In 189 reactions with no outer waters, ωB97M-V/def2-QZVPPD was 2.9 kJ/mol from the main method on average (4.2% of their free energies' mean size). In 189 reactions with no outer waters, ωB97M-V by Psi4 was 0.9 kJ/mol from the main method on average (1.3% of their free energies' mean size).", "runs": "The runs below include those on rival forms, whose warnings needn't apply to the forms that are used."}, "results": [{"model": "with 12 outer waters", "equation": "[Cd(C₂H₄NO₂)(H₂O)₄]⁺ ⇌ [Cd(C₂H₄NO₂)(OH)(H₂O)₃] + H⁺", "known_error": "Against 183 pKa values of complexes and oxoacids that were measured, or follow from measured constants, ωB97M-V's values with 12 outer waters were 1.6 powers of ten off on average (26% of their mean size), with a mean error of −0.3. The other methods' average misses were: PBE0-D3(BJ) 2.2, r²SCAN-D4 2.6, CCSD(T) 2.1 (on 81). Between like-charged cases that differ only in the ion or the ligand, the 1548 changes were off by 55% of their measured mean size, and 90% of the 1221 of a power of ten or more had the right sign. Within one oxidation state, the 563 changes were off by 80% of their measured mean size, and 85% of the 362 of a power of ten or more had the right sign. The check of ωB97M-V, whose marks were 2 powers of ten, 50% and 85%, was missed. For the 50 with this case's charges, the mean error was −0.1, with a standard deviation of 2.5. For the 7 with this ion, the mean error was −0.4, with a standard deviation of 1.8. Too few have this ligand to give an error for those.", "scatter": "Independent searches of one solute's outer waters scatter by about 6 kJ/mol, which here is a standard deviation of about 1.4 in the value.", "pKa": {"ωB97M-V": 10.9, "PBE0-D3(BJ)": 10.6, "r²SCAN-D4": 9.2}, "agreement": "The 3 methods agree in sign, and span 1.7, or 16% of ωB97M-V's value. They share the structures and the model of the water, whose errors aren't in that spread."}, {"model": "with no outer waters", "equation": "[Cd(C₂H₄NO₂)(H₂O)₄]⁺ + H₂O ⇌ [Cd(C₂H₄NO₂)(OH)(H₂O)₄] + H⁺", "known_error": "Against 184 pKa values of complexes and oxoacids that were measured, or follow from measured constants, ωB97M-V's values with no outer waters were 3.7 powers of ten off on average (61% of their mean size), with a mean error of −1.6. The other methods' average misses were: PBE0-D3(BJ) 3.7, r²SCAN-D4 3.6, LC-ωPBE-D3(BJ) 3.8, CCSD(T) 4.3 (on 98). Between like-charged cases that differ only in the ion or the ligand, the 1583 changes were off by 91% of their measured mean size, and 87% of the 1256 of a power of ten or more had the right sign. Within one oxidation state, the 564 changes were off by 118% of their measured mean size, and 85% of the 363 of a power of ten or more had the right sign. The check of ωB97M-V, whose marks were 2 powers of ten, 50% and 85%, was missed. For the 50 with this case's charges, the mean error was −2.6, with a standard deviation of 3.1. For the 7 with this ion, the mean error was +0.0, with a standard deviation of 1.5. Too few have this ligand to give an error for those.", "pKa": {"ωB97M-V": 14.8, "PBE0-D3(BJ)": 16.8, "r²SCAN-D4": 14.8, "LC-ωPBE-D3(BJ)": 18.2, "CCSD(T)": 17.3}, "agreement": "The 5 methods agree in sign, and span 3.4, or 23% of ωB97M-V's value. They share the structures and the model of the water, whose errors aren't in that spread.", "in_another_continuum": {"ωB97M-V in C-PCM": 14.5}}], "free_energy's_parts_kJ_per_mol": {"ωB97M-V energy in a vacuum": 962.7, "ωB97M-V SMD solvation": 247.8, "the protons' cited hydration": -1112.5, "B3LYP-D4 nuclear motion, with spin and symmetry": -13.8, "total with no outer waters": 84.2, "ωB97M-V change to the model with outer waters": -22.1, "total with 12 outer waters": 62.1}, "species": [{"species": "[Cd(C₂H₄NO₂)(H₂O)₄]⁺", "spin": "singlet", "coordination_number": 6, "shape": "octahedral", "opposite_each_other": ["H₂O and H₂O", "H₂O and amine N of C₂H₄NO₂", "H₂O and carboxyl O of C₂H₄NO₂"], "bonds_to_the_centre": [{"donor": "carboxyl O of C₂H₄NO₂", "B3LYP-D4_lengths_Å": [2.298], "ωB97M-V_bond_orders": [0.12]}, {"donor": "amine N of C₂H₄NO₂", "B3LYP-D4_lengths_Å": [2.303], "ωB97M-V_bond_orders": [0.18]}, {"donor": "H₂O", "B3LYP-D4_lengths_Å": [2.342, 2.359, 2.394, 2.398], "ωB97M-V_bond_orders": [0.1, 0.1, 0.09, 0.09]}], "ωB97M-V_charges_e": {"Cd": 1.57, "C₂H₄NO₂": -0.8, "H₂O, on average": 0.06}, "most_positive_proton": {"on": "O", "ωB97M-V_charge_e": 0.432, "B3LYP-D4_bond_length_Å": 0.971}, "ωB97M-V_levels_eV": {"highest filled": -9.904, "lowest empty": 0.386}, "ωB97M-V_dipole_D": 20.94, "ωB97M-V_SMD_solvation_energy_kJ_per_mol": -450.5, "CCSD_T1_diagnostic": 0.0129, "B3LYP-D4_zero_point_energy_kJ_per_mol": 432.2, "symmetry_number": 1, "searched": {"relaxations by the learned potential": 528, "constitutions ranked by DFT": 85, "forms that DFT began to relax": 18}, "other_forms": [{"form": "[Cd(C₂H₄NO₂)(H₂O)₃]⁺", "spin": "singlet", "shape": "trigonal bipyramidal", "donors": {"amine N of C₂H₄NO₂": 1, "carboxyl O of C₂H₄NO₂": 1, "H₂O": 3}, "free_energy_above_it_with_no_outer_waters_kJ_per_mol": {"ωB97M-V": 6.7, "PBE0-D3(BJ)": 3.7, "r²SCAN-D4": 9.2, "LC-ωPBE-D3(BJ)": 2.8}}, {"form": "[Cd(C₂H₄NO₂)(H₂O)₅]⁺", "spin": "singlet", "shape": "octahedral", "donors": {"amine N of C₂H₄NO₂": 1, "H₂O": 5}, "free_energy_above_it_with_no_outer_waters_kJ_per_mol": {"ωB97M-V": 29.8, "PBE0-D3(BJ)": 27.3, "r²SCAN-D4": 24.9, "LC-ωPBE-D3(BJ)": 33.1}}], "B3LYP-D4_harmonic_wavenumbers_cm⁻¹": "51i 40i 12i 33 39 48 54 67 75 77 92 98 126 149 177 202 225 242 260 288 381 383 393 401 401 464 471 481 497 499 552 590 713 897 936 1038 1081 1159 1313 1357 1401 1441 1569 1574 1575 1575 1589 1603 3063 3120 3494 3566 3749 3752 3753 3754 3825 3829 3830 3830", "B3LYP-D4_atoms_Å": "Cd 0.000 0.000 0.000; N -1.935 -0.439 1.169; C -2.950 0.556 0.791; C -2.372 1.923 0.387; O -3.160 2.891 0.380; O -1.146 1.992 0.044; H -2.285 -1.387 1.020; H -1.710 -0.363 2.163; H -3.495 0.183 -0.091; H -3.690 0.715 1.590; O 1.086 -2.094 0.019; O -0.897 -0.630 -2.133; O 1.740 0.891 -1.289; O 1.399 0.639 1.835; H 1.547 -0.097 2.450; H -1.797 -0.282 -2.243; H 2.048 -2.004 0.118; H 2.594 0.861 -0.828; H 1.878 0.399 -2.114; H -0.993 -1.593 -2.210; H 0.970 1.327 2.369; H 0.807 -2.643 0.771", "forms_compared_with_outer_waters": {"about": "Each is from its own search, and as DFT left it. Their free energies are by ωB97M-V and the learned potential's vibrations, and are unsure by about 10 kJ/mol. ", "forms": [{"form": "[Cd(C₂H₄NO₂)(H₂O)₄]⁺", "spin": "singlet", "shape": "octahedral", "donors": {"amine N of C₂H₄NO₂": 1, "carboxyl O of C₂H₄NO₂": 1, "H₂O": 4}, "free_energy_kJ_per_mol": 0}, {"form": "[Cd(C₂H₄NO₂)(H₂O)₅]⁺", "spin": "singlet", "shape": "pentagonal bipyramidal", "donors": {"amine N of C₂H₄NO₂": 1, "carboxyl O of C₂H₄NO₂": 1, "H₂O": 5}, "free_energy_kJ_per_mol": 10}]}, "its_clusters_with_outer_waters": [{"hydrogen_bonds_given_to_the_outer_waters": 9, "hydrogen_bonds_taken_from_them": 6, "ωB97M-V_charge_on_them_e": 0.2, "B3LYP-D4_bonds_to_the_centre_Å": {"amine N of C₂H₄NO₂": [2.297], "carboxyl O of C₂H₄NO₂": [2.377], "H₂O": [2.342, 2.349, 2.385, 2.387]}, "ωB97M-V_chemical_potential_less_that_with_no_outer_waters_kJ_per_mol": -19.1}], "the_first_cluster's_B3LYP-D4_atoms_Å": "Cd 0.000 0.000 0.000; N -0.997 -0.426 2.025; C -2.250 0.325 2.138; C -2.240 1.669 1.402; O -3.199 2.445 1.605; O -1.273 1.914 0.606; H -1.153 -1.429 2.184; H -0.325 -0.121 2.733; H -3.063 -0.266 1.688; H -2.533 0.516 3.185; O 1.045 -2.020 -0.589; O -1.920 -0.580 -1.295; O 0.879 0.953 -1.951; O 2.022 0.801 0.978; H 2.098 0.344 1.857; H -1.895 0.016 -2.078; H 1.813 -1.781 -1.164; H 1.555 0.321 -2.292; H 0.146 1.009 -2.608; H -1.757 -1.490 -1.631; H 1.808 1.754 1.158; H 1.379 -2.445 0.241; O -2.327 -4.576 0.213; H -2.125 -5.519 0.123; H -1.890 -4.142 -0.562; O -1.506 1.363 -3.213; H -1.669 2.218 -2.736; H -1.780 1.496 -4.132; O -3.795 4.506 -0.121; H -3.555 3.803 0.534; H -3.632 5.343 0.339; O -1.616 3.497 -1.555; H -2.396 4.032 -1.294; H -1.479 2.930 -0.752; O -1.096 -3.415 2.339; H -1.372 -3.865 3.151; H -1.558 -3.887 1.597; O 2.864 -0.907 -2.266; H 3.347 -1.289 -3.014; H 3.532 -0.439 -1.697; O 1.200 3.731 -1.591; H 1.267 2.767 -1.761; H 0.235 3.891 -1.662; O 2.086 -0.688 3.226; H 1.947 -1.575 2.812; H 2.938 -0.748 3.685; O 1.527 -3.014 1.874; H 2.053 -3.813 2.033; H 0.587 -3.255 2.092; O 4.325 0.427 -0.442; H 3.523 0.633 0.104; H 4.662 1.287 -0.733; O -1.098 -3.166 -1.781; H -0.914 -3.556 -2.649; H -0.225 -2.868 -1.418; O 1.089 3.350 1.171; H 0.184 2.977 1.151; H 1.235 3.601 0.228"}, {"species": "[Cd(C₂H₄NO₂)(OH)(H₂O)₄]", "spin": "singlet", "coordination_number": 6, "shape": "octahedral", "opposite_each_other": ["H₂O and H₂O", "H₂O and H₂O", "OH and amine N of C₂H₄NO₂"], "bonds_to_the_centre": [{"donor": "amine N of C₂H₄NO₂", "B3LYP-D4_lengths_Å": [2.294], "ωB97M-V_bond_orders": [0.18]}, {"donor": "OH", "B3LYP-D4_lengths_Å": [2.141], "ωB97M-V_bond_orders": [0.26]}, {"donor": "H₂O", "B3LYP-D4_lengths_Å": [2.455, 2.469, 2.487, 2.495], "ωB97M-V_bond_orders": [0.07, 0.07, 0.07, 0.07]}], "ωB97M-V_charges_e": {"Cd": 1.53, "C₂H₄NO₂": -0.74, "OH": -0.82, "H₂O, on average": 0.01}, "most_positive_proton": {"on": "O", "ωB97M-V_charge_e": 0.425, "B3LYP-D4_bond_length_Å": 0.971}, "ωB97M-V_levels_eV": {"highest filled": -9.937, "lowest empty": 0.519}, "ωB97M-V_dipole_D": 15.87, "ωB97M-V_SMD_solvation_energy_kJ_per_mol": -233.5, "CCSD_T1_diagnostic": 0.0135, "B3LYP-D4_zero_point_energy_kJ_per_mol": 465.0, "symmetry_number": 4, "searched": {"relaxations by the learned potential": 176, "constitutions ranked by DFT": 32, "forms that DFT began to relax": 9}, "other_forms": [{"form": "[Cd(C₂H₄NO₂)(OH)(H₂O)₂]", "spin": "singlet", "shape": "trigonal bipyramidal", "donors": {"amine N of C₂H₄NO₂": 1, "carboxyl O of C₂H₄NO₂": 1, "H₂O": 2, "OH": 1}, "free_energy_above_it_with_no_outer_waters_kJ_per_mol": {"ωB97M-V": -27.5, "PBE0-D3(BJ)": -28.2, "r²SCAN-D4": -19.5, "LC-ωPBE-D3(BJ)": -35.1}}, {"form": "[Cd(C₂H₄NO₂)(OH)(H₂O)]", "spin": "singlet", "shape": "tetrahedral", "donors": {"amine N of C₂H₄NO₂": 1, "carboxyl O of C₂H₄NO₂": 1, "H₂O": 1, "OH": 1}, "free_energy_above_it_with_no_outer_waters_kJ_per_mol": {"ωB97M-V": -27.3, "PBE0-D3(BJ)": -31.3, "r²SCAN-D4": -17.5, "LC-ωPBE-D3(BJ)": -38.6}}], "B3LYP-D4_harmonic_wavenumbers_cm⁻¹": "92i 12i 25 31 41 51 65 68 76 83 88 94 103 142 170 176 184 200 203 214 254 313 343 354 359 371 388 415 420 457 462 502 555 608 662 702 714 866 900 965 1088 1109 1181 1312 1368 1415 1454 1565 1576 1576 1584 1596 1619 3055 3107 3310 3472 3476 3540 3756 3758 3809 3809 3810 3834 3835", "B3LYP-D4_atoms_Å": "Cd 0.000 0.000 0.000; N -1.386 -0.061 1.827; C -2.809 -0.434 1.752; C -3.093 -1.893 1.372; O -2.183 -2.576 0.799; O -4.245 -2.313 1.618; H -0.918 -0.637 2.532; H -1.328 0.897 2.183; H -3.319 -0.234 2.708; H -3.297 0.193 0.988; O 1.428 0.116 -1.591; O 0.501 -2.295 0.816; O -1.160 2.107 -0.557; O 1.492 1.173 1.620; O -1.626 -1.107 -1.469; H 2.300 0.286 -1.205; H 0.855 -2.849 0.103; H -0.465 -2.516 0.867; H -0.942 2.800 0.087; H -0.833 2.449 -1.404; H 1.816 0.558 2.297; H 2.293 1.482 1.167; H -1.156 -1.588 -2.167; H -1.903 -1.792 -0.819", "forms_compared_with_outer_waters": {"about": "Each is from its own search, and as DFT left it. Their free energies are by ωB97M-V and the learned potential's vibrations, and are unsure by about 10 kJ/mol. ", "forms": [{"form": "[Cd(C₂H₄NO₂)(OH)(H₂O)₃]", "spin": "singlet", "shape": "octahedral", "donors": {"amine N of C₂H₄NO₂": 1, "carboxyl O of C₂H₄NO₂": 1, "OH": 1, "H₂O": 3}, "free_energy_kJ_per_mol": 0}, {"form": "[Cd(C₂H₄NO₂)(OH)(H₂O)₂]", "spin": "singlet", "shape": "trigonal bipyramidal", "donors": {"amine N of C₂H₄NO₂": 1, "carboxyl O of C₂H₄NO₂": 1, "H₂O": 2, "OH": 1}, "free_energy_kJ_per_mol": 27}]}, "its_clusters_with_outer_waters": [{"its_form_in_this_cluster": {"form": "[Cd(C₂H₄NO₂)(OH)(H₂O)₃]", "spin": "singlet", "shape": "octahedral", "donors": {"amine N of C₂H₄NO₂": 1, "carboxyl O of C₂H₄NO₂": 1, "OH": 1, "H₂O": 3}}, "hydrogen_bonds_given_to_the_outer_waters": 9, "hydrogen_bonds_taken_from_them": 6, "ωB97M-V_charge_on_them_e": -0.09, "B3LYP-D4_bonds_to_the_centre_Å": {"amine N of C₂H₄NO₂": [2.306], "carboxyl O of C₂H₄NO₂": [2.423], "OH": [2.196], "H₂O": [2.372, 2.412, 2.502]}, "ωB97M-V_chemical_potential_less_that_with_no_outer_waters_kJ_per_mol": -39.2}], "the_first_cluster's_B3LYP-D4_atoms_Å": "Cd 0.000 0.000 0.000; N 0.323 0.312 2.262; C -0.907 -0.025 2.984; C -2.171 0.321 2.193; O -2.033 0.816 1.037; O -3.284 0.083 2.734; H 1.132 -0.194 2.630; H 0.535 1.309 2.355; H -0.929 -1.105 3.185; H -0.976 0.486 3.959; O 1.486 -1.073 -1.209; O -1.116 -2.197 0.432; O 0.363 2.280 -0.548; O 3.670 2.278 1.853; O -1.446 0.108 -1.927; H 2.389 -0.978 -0.852; H -0.545 -2.794 -0.116; H -1.962 -2.115 -0.074; H 0.696 2.740 0.262; H 1.051 2.379 -1.244; H 3.552 1.357 2.181; H 3.889 2.171 0.900; H -0.862 -0.114 -2.680; H -2.120 -0.599 -1.839; O 0.941 -0.014 -3.469; H 1.268 -0.547 -4.209; H 1.238 -0.494 -2.611; O -3.443 -2.279 4.206; H -2.790 -2.818 3.708; H -3.405 -1.404 3.758; O 1.185 3.306 1.835; H 2.131 3.000 1.884; H 1.207 4.263 1.985; O 4.247 1.831 -0.856; H 3.548 1.989 -1.540; H 5.067 2.193 -1.224; O 4.104 -0.775 -0.065; H 4.852 -1.312 -0.364; H 4.275 0.143 -0.392; O -3.367 -1.734 -1.044; H -3.823 -2.470 -1.477; H -4.034 -1.309 -0.440; O -3.976 1.952 -0.478; H -3.245 1.565 0.069; H -3.706 1.788 -1.394; O 3.298 -0.422 2.526; H 3.641 -0.677 1.635; H 3.937 -0.782 3.159; O 2.194 2.222 -2.613; H 1.786 1.439 -3.070; H 2.243 2.930 -3.273; O -5.058 -0.412 0.644; H -4.949 0.437 0.165; H -4.493 -0.275 1.444; O -1.519 -3.676 2.709; H -1.812 -4.547 2.403; H -1.390 -3.145 1.884; O 0.639 -3.518 -1.174; H 1.067 -2.593 -1.209; H 1.267 -4.078 -0.694"}], "run_times": ["a search by a learned potential (OrbMol-v2, with a cheap continuum), with single points by B3LYP-D4 in C-PCM water in PySCF, 2 runs (3 to 25 atoms): 18 to 700 s each on 8 vCPUs (AMD EPYC).", "relaxation of the likeliest forms by B3LYP-D4 in C-PCM water, in PySCF, 5 runs (22 to 28 atoms): 220 to 1,210 s each on 8 vCPUs (AMD EPYC, Intel Xeon).", "a search by a learned potential (OrbMol-v2, with a cheap continuum), with single points and forces by B3LYP-D4 in C-PCM water in PySCF, 3 runs (25 to 28 atoms): 754 to 894 s each on 8 vCPUs (AMD EPYC).", "relaxation of the likeliest forms by B3LYP-D4 in C-PCM water, in PySCF (3 atoms): 17 s on 4 vCPUs (AMD EPYC).", "vibrations by B3LYP-D4 in C-PCM water, in PySCF (3 atoms): 5 s on 4 vCPUs (AMD EPYC).", "def2-TZVPD single points in PySCF, in four functionals in SMD water, and in ωB97M-V also in C-PCM and a vacuum, 16 runs (3 to 25 atoms): 11 to 987 s each on 4 vCPUs (AMD EPYC, Intel Xeon).", "vibrations by B3LYP-D4 in C-PCM water, in PySCF, 7 runs (15 to 25 atoms): 194 to 694 s each on 16 vCPUs (AMD EPYC, Intel Xeon).", "a search for forms with more bound waters by a learned potential (OrbMol-v2, with a cheap continuum), with single points by B3LYP-D4 in C-PCM water in PySCF, 2 runs (25 to 27 atoms): 70 to 107 s each on 8 vCPUs (AMD EPYC).", "a search of outer waters by a learned potential (OrbMol-v2, with a cheap continuum), 4 runs (54 to 61 atoms): 668 to 1,327 s each on 32 vCPUs (AMD EPYC, Intel Xeon).", "relaxation with outer waters by B3LYP-D4 in C-PCM water, in PySCF, 4 runs (54 to 61 atoms): 720 to 2,199 s each on 16 vCPUs (AMD EPYC).", "def2-TZVPD single points in PySCF, in three functionals in SMD water, 3 runs (58 to 61 atoms): 933 to 1,262 s each on 32 vCPUs (AMD EPYC, Intel Xeon).", "vibrations with outer waters by B3LYP-D4 in C-PCM water, in PySCF, 6 runs (58 to 60 atoms): 1,736 to 2,893 s each on 32 vCPUs (AMD EPYC).", "def2-TZVPD single points in PySCF, in three functionals in SMD water (54 atoms): 1,097 s on 16 vCPUs (AMD EPYC)."]}